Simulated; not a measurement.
{"material": "ZrO2 with Al on 3.12% of the cation sites and V on 3.12% of the cation sites, stress-free", "series": ["ZrO2 with 1 Al on cation sites and 1 X on cation sites, in a cell of 32 formula units, stress-free: the element X changes", "Fluorite oxides with 1 Al on cation sites and 1 V on cation sites, in a cell of 32 formula units, stress-free: the host changes", "ZrO2 with 1 X on cation sites and 1 V on cation sites, in a cell of 32 formula units, stress-free: the element X changes", "ZrO2 with n Al on cation sites and n V on cation sites, in a cell of 32 formula units, stress-free: the number n changes"], "method": "Plane-wave PAW DFT in our DFT code, with static nuclei, in a neutral periodic cell of 32 formula units, Zr30AlVO64. Structures were searched with the learned potential PET-MAD, which also proposed the steps, and relaxed on r²SCAN+rVV10's forces at the k-point (¼, ¼, ¼). Values in r²SCAN, PBEsol and LDA are each relaxed again in that functional, on its own lattice, and HSE06's are single points on the r²SCAN+rVV10 structures. Energies, gaps and charges are taken on four k-points that include Γ, after a search for lower electronic states, which also tries spin in the main method, and in the others if the gap is narrow. A gap is between the last filled and the first empty level there, a defect's included. The smooth cutoff is centred at 570 eV, or 510 eV in HSE06. The cell's edges are free and its angles held, but for the monoclinic phase's own. The polar phase's long axis is a, its polar and spacer layers alternate along b, and its polar axis is c. Space groups are those of the pure oxides. Each phase was tested for a plateau by relaxing its atoms further, towards 0.001 eV/Å, and then its cell if they moved, and any fall of over 0.5 meV per formula unit was kept. The cations are in one fixed quasi-random arrangement. Coordinations are Hoppe's effective ones, with their weighted bond lengths. The search for the tetragonal phase leans against forms in which Hf and Zr lose their eighth bond, and of two searches for a sevenfold phase, one that keeps it whole is preferred to one that half collapses. Two cells' levels are lined up by the mean electrostatic potential at their O atoms. There is no vibrational, surface or interface energy.", "known_errors": ["The checks against measurements give mean differences, for r²SCAN+rVV10 unless another method is named. Our marks were set beforehand. A value's is in brackets, and changes between compositions or stresses have to be within 50% of their size, with 80% going the right way.", "The polar phase's lattice constants, against measured ones of HfO2 with Ce, Y or Zr and of ZrO2: 0.6% off on 16 values (mark 1%). This met our marks.", "The HSE06 gap, against a film of Hf0.5Zr0.5O2: 6% too high on 1 value (mark 10%). This met our marks.", "The tetragonal phase's energy over the monoclinic's at 0 K, against the heats of that change in hot HfO2 and ZrO2: 28% too high on 2 values (mark 30%); the change is 98% off. This missed our marks.", "Whether the dopants with which one lab found a high remanent polarisation (Y, La, Sr, Ba, Nd, Sm and Er) favour polar over monoclinic HfO2, at 6.25%, more than those with a low one (Al, Ga, In, Mg, Co and Ni): 42 of 42 pairs go the right way. This met our marks. The order within either group wasn't tested.", "Which way HfO2's phases move with more Y, Sr, Ba, Mg or Ce, against experiment: 5 of 6 go the right way. This met our marks. The wrong one is Mg's.", "Other dopants weren't checked, nor the effects of vacancies or strain.", "VASP's r²SCAN+rVV10 differs by 6% on 23 energies (of 36 meV per formula unit on average).", "In undoped crystals, on 33 energies (of 47 meV per formula unit on average), the differences from the RPA are 6% for r²SCAN+rVV10, 33% for r²SCAN, 13% for PBEsol, 35% for LDA and 50% for HSE06.", "A doped cell's stress-free phases are searched twice, the second time harder. So a lower form may remain.", "Another quasi-random arrangement of the dopants changed 84 energies between phases by 24% on average, and 28 meV per formula unit at most."], "energy_over_the_polar_phase_meV_per_formula_unit": {"monoclinic (P2₁/c)": {"r²SCAN+rVV10": -33.7, "r²SCAN": -48.2, "PBEsol": -51.0, "LDA": -39.8, "HSE06": -61.3, "methods_agree_on_the_sign": "yes"}, "antipolar orthorhombic (Pbca)": {"r²SCAN+rVV10": 0.8, "r²SCAN": 9.2, "PBEsol": 0.5, "LDA": -6.4, "HSE06": 15.8, "methods_agree_on_the_sign": "no"}, "tetragonal (P4₂/nmc)": {"r²SCAN+rVV10": -8.5, "r²SCAN": -4.3, "PBEsol": -5.0, "LDA": -20.0, "HSE06": -3.8, "methods_agree_on_the_sign": "yes"}}, "lowest_of_these": {"r²SCAN+rVV10": "monoclinic", "r²SCAN": "monoclinic", "PBEsol": "monoclinic", "LDA": "monoclinic", "HSE06": "monoclinic"}, "r²SCAN+rVV10_over_the_polar_phase_in_two_other_quasi_random_arrangements_searched_once_meV_per_formula_unit": [{"monoclinic": -37.5, "antipolar": -4.8, "tetragonal": -5.4}, {"monoclinic": -25.5, "antipolar": 7.1, "tetragonal": -8.3}], "changes": {"from": "ZrO2, stress-free", "the monoclinic (P2₁/c) phase's energy over the polar phase's, in meV per formula unit": {"r²SCAN+rVV10": 0.5, "r²SCAN": 2.2, "PBEsol": 1.7, "LDA": -0.3, "HSE06": 1.4, "methods_agree_on_the_sign": "too close to tell"}, "the antipolar orthorhombic (Pbca) phase's energy over the polar phase's, in meV per formula unit": {"r²SCAN+rVV10": 14.6, "r²SCAN": 19.2, "PBEsol": 11.7, "LDA": 6.8, "HSE06": 23.2, "methods_agree_on_the_sign": "yes"}, "the tetragonal (P4₂/nmc) phase's energy over the polar phase's, in meV per formula unit": {"r²SCAN+rVV10": -35.3, "r²SCAN": -34.7, "PBEsol": -31.0, "LDA": -30.1, "HSE06": -35.5, "methods_agree_on_the_sign": "yes"}, "the polar phase's gap, in eV": {"r²SCAN+rVV10": -2.36, "r²SCAN": -2.27, "PBEsol": -2.11, "LDA": -2.21, "HSE06": -2.32, "methods_agree_on_the_sign": "yes"}, "the polar phase's last filled and first empty levels, in eV": {"HSE06": [0.1, -2.22]}}, "phases": {"polar orthorhombic (Pca2₁)": {"search": "PET-MAD relaxed 51 starts, of which 51 kept this phase, and r²SCAN+rVV10 refined 2.", "r²SCAN+rVV10": {"a_b_c_A": [5.287, 5.042, 5.07], "volume_per_cation_site_A3": 33.79, "by_element": {"Al": {"coordination": 5.1, "bond_A": 1.939, "bader_charge_e": 2.59}, "Zr": {"coordination": 6.5, "bond_A": 2.136, "bader_charge_e": 2.69}, "V": {"coordination": 4.8, "bond_A": 1.841, "bader_charge_e": 2.36}, "O": {"coordination": 3.2, "bond_A": 2.114, "bader_charge_e": -1.34}}, "mean_anion_shifts_from_fluorite_A": {"tetragonal_along_a": 0.382, "polar_along_c": 0.246, "antipolar_along_c": 0.26}, "rms_shift_from_the_pure_phase_A": 0.14}, "r²SCAN": {"a_b_c_A": [5.309, 5.053, 5.083]}, "PBEsol": {"a_b_c_A": [5.269, 5.032, 5.058]}, "LDA": {"a_b_c_A": [5.219, 4.997, 5.019]}, "gap_eV": {"r²SCAN+rVV10": 2.04, "r²SCAN": 2.13, "PBEsol": 1.76, "LDA": 1.69, "HSE06": 3.2}}, "monoclinic (P2₁/c)": {"search": "PET-MAD relaxed 51 starts, of which 51 kept this phase, and r²SCAN+rVV10 refined 2.", "r²SCAN+rVV10": {"a_b_c_A": [5.335, 5.125, 5.165], "angles_deg": [90.0, 90.0, 98.9], "volume_per_cation_site_A3": 34.87, "by_element": {"Al": {"coordination": 5.6, "bond_A": 1.956, "bader_charge_e": 2.6}, "Zr": {"coordination": 6.6, "bond_A": 2.134, "bader_charge_e": 2.68}, "V": {"coordination": 4.3, "bond_A": 1.816, "bader_charge_e": 2.36}, "O": {"coordination": 3.3, "bond_A": 2.113, "bader_charge_e": -1.33}}}, "r²SCAN": {"a_b_c_A": [5.358, 5.141, 5.166], "angles_deg": [90.0, 90.0, 99.0]}, "PBEsol": {"a_b_c_A": [5.315, 5.115, 5.162], "angles_deg": [90.0, 90.0, 99.2]}, "LDA": {"a_b_c_A": [5.249, 5.068, 5.139], "angles_deg": [90.0, 90.0, 99.2]}, "gap_eV": {"r²SCAN+rVV10": 2.11, "r²SCAN": 2.17, "PBEsol": 1.81, "LDA": 1.74, "HSE06": 3.23}, "last_filled_and_first_empty_levels'_shifts_from_the_polar_phase_eV": {"HSE06": [0.03, 0.06]}}, "antipolar orthorhombic (Pbca)": {"search": "PET-MAD relaxed 51 starts, of which 51 kept this phase, and r²SCAN+rVV10 refined 2.", "r²SCAN+rVV10": {"a_b_c_A": [5.232, 5.013, 5.066], "volume_per_cation_site_A3": 33.22, "by_element": {"Al": {"coordination": 5.6, "bond_A": 1.975, "bader_charge_e": 2.6}, "Zr": {"coordination": 6.8, "bond_A": 2.146, "bader_charge_e": 2.69}, "V": {"coordination": 5.0, "bond_A": 1.906, "bader_charge_e": 2.33}, "O": {"coordination": 3.4, "bond_A": 2.126, "bader_charge_e": -1.34}}}, "r²SCAN": {"a_b_c_A": [5.241, 5.027, 5.081]}, "PBEsol": {"a_b_c_A": [5.221, 5.004, 5.055]}, "LDA": {"a_b_c_A": [5.183, 4.967, 5.012]}, "gap_eV": {"r²SCAN+rVV10": 2.03, "r²SCAN": 2.03, "PBEsol": 1.82, "LDA": 1.83, "HSE06": 3.16}, "last_filled_and_first_empty_levels'_shifts_from_the_polar_phase_eV": {"HSE06": [-0.1, -0.14]}}, "tetragonal (P4₂/nmc)": {"search": "PET-MAD relaxed 51 starts, of which 51 kept this phase, and r²SCAN+rVV10 refined 2.", "r²SCAN+rVV10": {"a_b_c_A": [5.201, 5.07, 5.074], "volume_per_cation_site_A3": 33.45, "by_element": {"Al": {"coordination": 4.0, "bond_A": 1.847, "bader_charge_e": 2.58}, "Zr": {"coordination": 6.5, "bond_A": 2.145, "bader_charge_e": 2.7}, "V": {"coordination": 4.0, "bond_A": 1.745, "bader_charge_e": 2.32}, "O": {"coordination": 3.1, "bond_A": 2.106, "bader_charge_e": -1.34}}, "rms_shift_from_the_pure_phase_A": 0.17, "share_of_Hf_and_Zr_with_eight_bonds_of_those_that_vacancies_allow": 0.97}, "r²SCAN": {"a_b_c_A": [5.232, 5.082, 5.082]}, "PBEsol": {"a_b_c_A": [5.175, 5.058, 5.064]}, "LDA": {"a_b_c_A": [5.098, 5.02, 5.034]}, "gap_eV": {"r²SCAN+rVV10": 2.73, "r²SCAN": 2.66, "PBEsol": 2.45, "LDA": 2.46, "HSE06": 3.89}, "last_filled_and_first_empty_levels'_shifts_from_the_polar_phase_eV": {"HSE06": [-0.16, 0.53]}}, "non-polar orthorhombic (Pbcn)": {"search": "PET-MAD relaxed 51 starts, of which 51 kept this phase, and r²SCAN+rVV10 refined 2.", "not_found": "In r²SCAN+rVV10 it relaxed to a structure nearer to the tetragonal phase. It ended 0.17 Å rms from the pure tetragonal phase, with 0 atoms over 0.7 Å from its sites, and 6% of the way to the antipolar phase. That end lies at -8.5 meV per formula unit from the polar phase."}}, "r²SCAN+rVV10_structure_of_the_polar_phase": {"cell_A": [[10.575, 0.0, 0.0], [0.0, 10.084, 0.0], [0.0, 0.0, 10.14]], "fractional_positions": {"Al": "0.0281 0.9945 0.0089", "Zr": "0.0158 0.0100 0.4996; 0.9853 0.2354 0.2424; 0.9846 0.2381 0.7548; 0.0182 0.5092 0.0051; 0.0057 0.5080 0.5051; 0.9896 0.7476 0.2542; 0.9844 0.7497 0.7577; 0.2358 0.0106 0.2479; 0.2305 0.0008 0.7565; 0.2589 0.2412 0.9948; 0.2660 0.2362 0.5030; 0.2318 0.5093 0.7474; 0.2693 0.7409 0.0012; 0.2595 0.7372 0.4925; 0.5099 0.0102 0.9999; 0.5139 0.0060 0.4972; 0.4935 0.2462 0.2541; 0.4827 0.2447 0.7489; 0.5184 0.5123 0.9938; 0.5161 0.5052 0.4979; 0.4888 0.7441 0.2455; 0.4812 0.7416 0.7425; 0.7390 0.0095 0.2429; 0.7311 0.0109 0.7492; 0.7654 0.2430 0.9966; 0.7683 0.2423 0.4980; 0.7390 0.5094 0.2482; 0.7370 0.5126 0.7497; 0.7700 0.7520 0.0000; 0.7628 0.7457 0.5006", "V": "0.2197 0.4955 0.2642", "O": "0.1426 0.1514 0.1325; 0.1160 0.1461 0.3796; 0.1373 0.1423 0.6321; 0.0985 0.1305 0.8877; 0.0699 0.4121 0.1869; 0.1835 0.4110 0.4167; 0.0687 0.4053 0.6729; 0.1790 0.4054 0.9226; 0.1576 0.6289 0.1408; 0.1056 0.6388 0.3813; 0.1333 0.6444 0.6288; 0.1142 0.6456 0.8839; 0.0705 0.9084 0.1678; 0.1780 0.9041 0.4176; 0.0667 0.9081 0.6729; 0.1776 0.9069 0.9316; 0.3879 0.1279 0.1256; 0.3656 0.1052 0.3750; 0.3853 0.1075 0.6244; 0.3555 0.1121 0.8743; 0.3103 0.3797 0.1881; 0.4313 0.3386 0.4301; 0.3167 0.3443 0.6745; 0.4278 0.3457 0.9287; 0.4079 0.6304 0.1062; 0.3455 0.6009 0.3507; 0.3820 0.6058 0.6120; 0.3637 0.6086 0.8660; 0.3252 0.8549 0.1689; 0.4290 0.8360 0.4260; 0.3132 0.8406 0.6709; 0.4268 0.8504 0.9141; 0.6397 0.1455 0.1244; 0.6162 0.1426 0.3730; 0.6345 0.1459 0.6232; 0.6027 0.1431 0.8754; 0.5672 0.4106 0.1747; 0.6801 0.4047 0.4220; 0.5674 0.4113 0.6769; 0.6837 0.4100 0.9227; 0.6487 0.6426 0.1233; 0.6093 0.6400 0.3727; 0.6343 0.6429 0.6218; 0.6143 0.6497 0.8714; 0.5697 0.9111 0.1736; 0.6804 0.9088 0.4226; 0.5657 0.9077 0.6718; 0.6789 0.9139 0.9288; 0.8983 0.0996 0.1068; 0.8670 0.1076 0.3671; 0.8863 0.1086 0.6192; 0.8458 0.1279 0.8585; 0.8222 0.3410 0.1748; 0.9332 0.3424 0.4222; 0.8207 0.3495 0.6692; 0.9333 0.3496 0.9272; 0.8972 0.6123 0.1295; 0.8587 0.6091 0.3789; 0.8852 0.6130 0.6294; 0.8652 0.6147 0.8793; 0.8192 0.8407 0.1821; 0.9306 0.8447 0.4281; 0.8158 0.8441 0.6790; 0.9330 0.8621 0.9292"}}, "run_times": ["one phase's search with PET-MAD, and its r²SCAN+rVV10 relaxations in our DFT code, 20 runs (96 atoms): 116 to 470 s each on 8 vCPUs (AMD EPYC, AMD EPYC 9755, Intel Xeon).", "tighter r²SCAN+rVV10 relaxations of the phases in our DFT code, 12 runs (96 atoms): 49 to 97 s each on 8 vCPUs (AMD EPYC 9755).", "r²SCAN+rVV10 single points in our DFT code, with a search for lower electronic states and Bader charges (96 atoms): 1,963 s on 8 vCPUs (AMD EPYC 9755).", "the phases, bands and saddle relaxed again in r²SCAN, in our DFT code, with steps from PET-MAD (96 atoms): 3,784 s on 8 vCPUs (Intel Xeon 6975P-C).", "tighter r²SCAN relaxations of the phases in our DFT code (96 atoms): 277 s on 8 vCPUs (AMD EPYC 9755).", "r²SCAN single points in our DFT code, with a search for lower electronic states (96 atoms): 828 s on 8 vCPUs (AMD EPYC 9755).", "the phases, bands and saddle relaxed again in PBEsol, in our DFT code, with steps from PET-MAD (96 atoms): 1,649 s on 8 vCPUs (AMD EPYC 9755).", "tighter PBEsol relaxations of the phases in our DFT code (96 atoms): 162 s on 8 vCPUs (AMD EPYC 9755).", "PBEsol single points in our DFT code, with a search for lower electronic states (96 atoms): 168 s on 8 vCPUs (AMD EPYC 9755).", "the phases, bands and saddle relaxed again in LDA, in our DFT code, with steps from PET-MAD (96 atoms): 1,766 s on 8 vCPUs (AMD EPYC 9755).", "tighter LDA relaxations of the phases in our DFT code (96 atoms): 184 s on 8 vCPUs (AMD EPYC 9755).", "LDA single points in our DFT code, with a search for lower electronic states (96 atoms): 189 s on 8 vCPUs (AMD EPYC 9755).", "HSE06 single points in our DFT code, with a search for lower electronic states (96 atoms): 56 s on one H100.", "r²SCAN+rVV10 single points in our DFT code, with a search for lower electronic states, 2 runs (96 atoms): 194 to 279 s each on 8 vCPUs (AMD EPYC 9755)."]}